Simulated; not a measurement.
{"formula": "Mg6Co2In", "space_group": "Immm", "property": "Bader charges", "method": {"name": "r²SCAN, with Bader's analysis of the density", "program": "our DFT code", "known_error": "In our tests on over 100 crystals, our DFT code's and VASP's mean charges of an element differed by 0.01 e in the median, and by about 0.3 e at most, in perchlorates, where our DFT code's match a calculation with all the electrons."}, "notes": ["Sites are numbered by element in the order of the structure's list, and are given only where an element's atoms differ by 0.05 e or more.", "A Bader charge is not an oxidation state: in a salt it's usually smaller, and in an alloy it also counts how the atoms share the space.", "Our own script averages the atoms' charges, and gives any maximum of the density on a bond between two like atoms of a non-metal or metalloid to those atoms.", "Electrons between the atoms, as in an electride, count as an atom's unless the density has a maximum there.", "The remaining notes are on the crystal's structure and ground state.", "r²SCAN puts the magnetic metals Cr, Fe and Co too low in energy beside many of their compounds, so one that has been made can seem unstable, most of all where that element is among its competing phases.", "r²SCAN can give a metal moments that are too large, or that the real one lacks, and can choose the wrong order."], "values": {"mean_charges_e": {"Mg": 1.39, "Co": -2.85, "In": -2.65}, "charges_of_unlike_sites_e": {"Co1": -2.58, "Co2": -3.12, "In1": -2.02, "In2": -3.28}, "mean_basin_volumes_Å3": {"Mg": 8.3, "Co": 37.2, "In": 48.2}}, "structure": {"cell": {"a": 8.2, "b": 9.048, "c": 9.295}, "sites": [["Mg", "8l", 0, 0.2013, 0.1757], ["Mg", "8m", 0.2873, 0, 0.2502], ["Mg", "8n", 0.3141, 0.2836, 0], ["Co", "4e", 0.139, 0, 0], ["Co", "4i", 0, 0, 0.3829], ["In", "2b", 0, 0.5, 0.5], ["In", "2d", 0.5, 0, 0.5]], "relaxed_in": "r²SCAN", "starting_structure": "a calculated one from the Alexandria database"}, "ground_state": {"method": "r²SCAN", "program": "our DFT code", "energy_above_hull_meV_per_atom": 96, "magnetic_order": "ferromagnetic"}, "run_times": {"this_property": ["Our DFT code, r²SCAN single point with Bader charges (18 atoms, 256 k-points, spin-polarised): 2.5 min on 16 vCPUs (Intel Xeon)."]}}